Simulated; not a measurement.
{"formula": "CuAl", "space_group": "C2/m", "property": "orbital make-up of the electronic states", "method": {"name": "r²SCAN, with Löwdin's projections of the states", "program": "our DFT code", "known_error": "In our tests on 61 crystals, our DFT code and VASP agreed within 0.05 eV on a centre and 1 point on a share nine times in ten, but another choice of orbitals often changes a share by 10 to 60% of itself, and typically moves a centre by 0.1 eV, or by 0.3 for an early metal's d and 0.7 for a metal's p."}, "notes": ["Our DFT code projects the states on free atoms' orbitals, made orthogonal by Löwdin's method, and our own script averages over energy, so counts and shares are approximate.", "A shell's centre is the mean energy of the middle 80% of its filled states, over all its element's atoms, and its marks are the means around their 10% and 90% points. Its count includes its share of the bonds, so a formally empty shell has one too.", "Energies are from the Fermi level, and states are counted down to −12 eV, or −17 for Al 3p. A shell may have gaps between its marks, so its centre is a mean and needn't be a level. Weight in a distant band can pull a mark far out, and the centre too.", "Densities of states are of both spins, and are converged to about 5%, except beside narrow peaks and in dips. Those at the Fermi level are averaged over about 0.1 eV, so beside a steep edge they take in its tail.", "The remaining notes are on the crystal's structure and ground state.", "A crystal with this formula and space group has been made, but this one began from another, predicted structure, and needn't have the same arrangement of atoms."], "caution": "Some of these results are doubtful; see the notes after them.", "values": {"filled_shells": {"Cu 3d": {"electrons_per_atom": 9.7, "centre_eV": -4.16, "lower_mark_eV": -5.3, "upper_mark_eV": -3.0}, "Al 3p": {"electrons_per_atom": 2.5, "centre_eV": -4.68, "lower_mark_eV": -8.9, "upper_mark_eV": -1.1}}, "states_at_the_fermi_level_per_eV_per_atom": 0.23, "mean_states_per_eV_per_atom_in_ranges_from_the_fermi_level": {"−1.5 to 0 eV": 0.24, "−0.3 to 0 eV": 0.22, "0 to 0.3 eV": 0.21, "0 to 1.5 eV": 0.31}, "shares_at_the_fermi_level_percent": {"Al 3p": 37, "Cu 3d": 17, "the rest": 46}, "states_at_the_fermi_level_per_eV_per_atom_of_its_element": {"Cu 3d": 0.077, "Al 3p": 0.17}}, "structure": {"cell": {"a": 9.453, "b": 2.748, "c": 4.421, "beta": 114.21}, "sites": [["Cu", "4i", 0.1305, 0, 0.3019], ["Al", "4i", 0.382, 0, 0.1982]], "relaxed_in": "r²SCAN", "starting_structure": "a calculated one from the Alexandria database"}, "ground_state": {"method": "r²SCAN", "program": "our DFT code", "energy_above_hull_meV_per_atom": 66, "magnetic_order": "none"}, "notes_on_the_results": {"notes": ["Within 1.5 eV of the Fermi level the density of states, per eV and atom and averaged over about 0.1 eV, is highest (0.36) at the upper end of that range. Within 1.5 eV of the Fermi level it is lowest (0.20) at −0.25 eV.", "The rest of the states lies in shells that aren't named, such as most elements' outer s, or in no orbital, as between the atoms. At the Fermi level it is so large that the named shells are a poor description. Most metals' empty p shells aren't projected on, so their neighbours' counts and shares take in part of that weight.", "The remaining notes are on the crystal's structure and ground state.", "The crystal lies 66 meV per atom above another structure of this formula, a measured one (COD 9017528) in space group C2/m too but with its atoms arranged differently."]}, "run_times": {"this_property": ["Our DFT code, r²SCAN single point with density of states (4 atoms, 1,521 k-points, 10,000-point k-mesh for the density of states): 16 s on 16 vCPUs (AMD EPYC)."]}}